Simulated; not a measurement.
{"formula": "YPdBi", "space_group": "F-43m", "property": "phonon spectrum", "method": {"name": "harmonic phonons by finite displacements in r²SCAN", "program": "The DFT code for the forces and phonopy 4.13 for the interpolation, with our own scripts for the force constants and sums", "known_error": "In our tests of r²SCAN on insulators without moments, the highest optical frequency at Γ, without any longitudinal shift, was typically 1.3% from the measured one (91 crystals) and the entropy at 298 K 1.2% (62), with nine in ten within about 6 and 4%, but one soft polar mode was 30% too low."}, "notes": ["The force constants are from frozen waves at 6 distinct wavevectors, on a superlattice that is at least 13 Å across.", "The sums over the modes are given whether or not the crystal survives to each temperature, and leave out anharmonicity and thermal expansion.", "An instability between the calculated wavevectors could be missed, as could a weak one to a uniform strain.", "The Debye temperature is that of a Debye spectrum with the same mean frequency, and can lie far from the usual one, which rests on the sound waves.", "The dispersion's lines are in the reciprocal axes of the conventional cell, and run from Γ up to the wave that doubles the primitive cell. A point with * is interpolated, which is least sure for the lowest branches, and can make a real mode imaginary. Without the LO–TO splitting, its longitudinal modes may be too low at ζ = 0, and any interpolated point is less sure.", "The vibrations are calculated without spin–orbit coupling, which can shift them with such heavy atoms.", "The remaining notes are on the crystal's structure and ground state.", "The ground state's two gaps alone don't show whether spin–orbit coupling has inverted the bands.", "Without spin–orbit coupling, the gap in r²SCAN of a compound of Pb, Bi or Po can be far wider than the real one, as it is in PbTe and Bi₂Te₃.", "With spin–orbit coupling a gap in r²SCAN is usually too narrow, unless the bands are inverted, so it needn't be nearer the real one than the gap without."], "caution": "Some of these results are doubtful; see the notes after them.", "structure": {"cell": {"a": 6.686}, "sites": [["Y", "4a", 0, 0, 0], ["Pd", "4c", 0.25, 0.25, 0.25], ["Bi", "4b", 0.5, 0.5, 0.5]], "relaxed_in": "r²SCAN", "starting_structure": "a calculated one from the Materials Project"}, "values": {"has_imaginary_modes": false, "highest_frequency_cm-1": 174, "optical_frequencies_at_gamma_cm-1": [126, 126, 126, 158, 158, 158], "frequencies_at_zone_boundary_cm-1": {"L": [66, 66, 96, 113, 113, 128, 154, 154, 174], "X": [78, 78, 83, 102, 102, 123, 163, 163, 164]}, "dispersion_cm-1": {"(ζ, 0, 0)": {"ζ = 0": [0, 0, 0, 126, 126, 126, 158, 158, 158], "ζ = 1/4*": [26, 26, 48, 124, 124, 124, 159, 160, 160], "ζ = 1/2": [49, 49, 86, 115, 118, 118, 161, 162, 162], "ζ = 3/4*": [68, 68, 91, 109, 109, 117, 163, 163, 163], "ζ = 1": [78, 78, 83, 102, 102, 123, 163, 163, 164]}, "(ζ, ζ, 0)": {"ζ = 0": [0, 0, 0, 126, 126, 126, 158, 158, 158], "ζ = 1/4*": [36, 37, 66, 120, 123, 125, 155, 161, 165], "ζ = 1/2": [66, 67, 91, 110, 114, 128, 152, 159, 170], "ζ = 3/4*": [79, 82, 82, 103, 104, 131, 158, 159, 166], "ζ = 1": [78, 78, 83, 102, 102, 123, 163, 163, 164]}, "(ζ, ζ, ζ)": {"ζ = 0": [0, 0, 0, 126, 126, 126, 158, 158, 158], "ζ = 1/8*": [22, 22, 43, 124, 126, 126, 158, 158, 162], "ζ = 1/4*": [43, 43, 78, 119, 122, 122, 156, 156, 169], "ζ = 3/8*": [59, 59, 95, 116, 116, 122, 155, 155, 173], "ζ = 1/2": [66, 66, 96, 113, 113, 128, 154, 154, 174]}}, "density_of_states": {"bin_width_cm-1": 10, "percent_of_modes": [0, 0, 0, 1, 2, 3, 6, 10, 7, 4, 11, 10, 9, 4, 0, 17, 14, 3]}, "mean_frequency_cm-1": 117, "mean_frequency_by_element_cm-1": {"Y": 142, "Pd": 114, "Bi": 94}, "debye_temperature_of_the_mean_frequency_K": 224, "widest_gap_cm-1": 16, "branch_groups": [{"branches": 3, "range_cm-1": [0, 96], "kinetic_energy_percent": {"Bi": 65, "Pd": 24, "Y": 11}}, {"branches": 3, "range_cm-1": [102, 136], "kinetic_energy_percent": {"Pd": 54, "Bi": 26, "Y": 19}}, {"branches": 3, "range_cm-1": [152, 174], "kinetic_energy_percent": {"Y": 70, "Pd": 22}}], "zero_point_energy_meV_per_atom": 21.7, "vibrational_free_energy_meV_per_atom": {"50 K": 21, "100 K": 15, "200 K": -11, "298 K": -48, "600 K": -207, "1000 K": -478}, "vibrational_entropy_J_per_K_mol_atoms": {"50 K": 5.7, "100 K": 16.6, "200 K": 31.7, "298 K": 41.3, "600 K": 58.4, "1000 K": 71.1}, "isochoric_heat_capacity_J_per_K_mol_atoms": {"50 K": 11.2, "100 K": 19.6, "200 K": 23.4, "298 K": 24.2, "600 K": 24.8, "1000 K": 24.9}, "isochoric_specific_heat_at_298_K_J_per_g_K": 0.18, "mean_on_site_force_constant_N_per_m": {"Y": 111, "Pd": 88, "Bi": 119}, "rms_displacement_along_one_axis_at_298_K_Å": {"Y": 0.081, "Pd": 0.09, "Bi": 0.078}, "rms_displacement_along_one_axis_at_0_K_Å": {"Y": 0.039, "Pd": 0.04, "Bi": 0.031}}, "ground_state": {"method": "r²SCAN", "program": "dft", "energy_above_hull_meV_per_atom": 0, "magnetic_order": "none"}, "notes_on_the_results": {"notes": ["With so small a gap the electrons are smeared by 0.15 eV, as a metal's are, which can put some of them across it.", "The band gap in r²SCAN is too small for Born charges, so the LO–TO splitting is left out near Γ, and the top of each band of modes may be too low. So may the highest frequency, and any gap between the bands may be too wide or not be real.", "The zone's boundary is listed only where a wave doubles the cell. The softest mode there has 49% of its kinetic energy on Bi, 40% on Pd and 11% on Y, and moves the atoms mostly across the wavevector. Pd moves furthest."]}, "run_times": {"this_property": ["r²SCAN single point (3 atoms, 12×12×12 k-mesh): 11 s on 4 vCPUs (AMD EPYC).", "r²SCAN single point, 14 runs: from 17 s (3 atoms, 12×12×12 k-mesh) to 82 s (12 atoms, 432 k-points) on 16 vCPUs (AMD EPYC), summing to 11 min.", "phonopy, phonon spectrum and thermal properties from given force constants (3 atoms): 2 s on 4 vCPUs (AMD EPYC).", "phonopy, phonon density of states from given force constants (3 atoms): 2 s on 4 vCPUs (AMD EPYC).", "phonopy, phonon dispersion from given force constants (3 atoms): 2 s on 4 vCPUs (AMD EPYC).", "Together these used 2.9 vCPU-hours."]}}